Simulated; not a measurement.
{"molecule": "YEtCl2", "what": "The cross section and rate for the ionisation of dichloro(ethyl)yttrium by electrons, with its polarisability, in the gas", "formula": "C2H5Cl2Y", "ligands": {"Et": "ethyl"}, "about": "Each species is calculated as one molecule in vacuum, in its lowest form found. Molecules are chosen to fill series, and some have never been made.", "note": "YEtCl2 has 1 further Y–C contact at a bonding distance (2.68 Å) and 1 further Y–H contact at a bonding distance (2.26 Å).", "series": ["The ions of MEtCl2, in the gas", "The ions of YCl2X, in the gas", "The ions of YEt₃₋ₙClₙ, in the gas"], "method": {"structure": "The lowest form found of the neutral, a singlet, from starts that the learned potential OrbMol-v2 proposed. It was relaxed in ωB97X-D3(BJ), in PySCF.", "cross_section": "The binary-encounter-Bethe (BEB) model of Kim and Rudd (Phys. Rev. A 50, 3954), a formula with no fitted constant, on the binding and kinetic energies of Hartree–Fock orbitals from PySCF 2.15.1. Those are in def2-TZVP. The level with the largest share (100%) of the orbital that ωB97X-D3(BJ)'s ion lacks is moved to ωB97M-V's vertical ionisation energy, as is any that lies above that, and the others keep Hartree–Fock's energies, which are often too deep. The rates depend strongly on those levels, so they're rougher than the peak. It's the total over all the ions that a collision gives, but leaves out excitation followed by autoionisation. Orbitals of like energies are listed together. Atoms beyond Ne have that basis uncontracted, and SBKJC core potentials, after Huo and Kim (Chem. Phys. Lett. 319, 576). Ionisation from those cores is left out.", "on_G₀W₀'s_levels": "The same sum, on ωB97X-D3(BJ)'s orbitals in that basis, with their binding energies from PySCF's G₀W₀ (density-fitted, by analytic continuation), and with no level moved. Each estimates a band of the photoelectron spectrum, without spin–orbit coupling, though beyond about 20 eV a real band often breaks up into satellites. Levels that DFT puts deeper than 40 eV only keep DFT's energies, and are marked so. A level's make-up is Löwdin's, in the free atoms' orbitals.", "dipole_and_polarisability": "ωB97M-V without its VV10 term, in PySCF, with all electrons in x2c-TZVPPall and diffuse functions. The polarisability is the electronic part alone, from the dipole in small static fields."}, "checks_against_measurements": ["On 1 measured peak cross section of a transition metal's compound, BEB on Hartree–Fock's levels is off by 0.30 Å² (2.0%), but that is too few to judge. BEB on G₀W₀'s levels is off by 9.7%.", "The rates, and the cross sections away from the peak, aren't checked.", "On 23 measured first photoelectron bands of transition metals' compounds (mostly closed shells), G₀W₀ is off by a mean of 0.25 eV (2.6%) and at most 0.7 eV, which passes the limit of 5% that was set beforehand. Their deeper levels aren't checked.", "On 16 measured polarisabilities (of hydrides, halides, three metallocenes and OsO4), ωB97M-V is off by a mean of 0.31 Å³ (3.6%), which passes the limit of 6% that was set beforehand, as do its trends. It had no case like this one, so this counts as unchecked."], "vertical_ionisation_energy_eV": {"ωB97M-V": 9.02, "PBE0-D3(BJ)": 8.86, "r²SCAN-D4": 8.71, "B2GP-PLYP-D3(BJ)": 8.92, "CCSD(T)": 8.99}, "Hartree–Fock_orbitals_[binding_eV,kinetic_eV,electrons]": [[9.7, 30.6, 2, "moved to the ionisation energy"], [12.1, 22.1, 6], [12.2, 21.6, 2], [12.6, 25.0, 2], [13.2, 23.5, 2], [13.9, 27.6, 2], [14.7, 31.0, 2], [16.5, 25.8, 2], [17.1, 24.4, 2], [22.9, 33.2, 2], [27.9, 17.0, 2], [28.0, 30.5, 2], [28.4, 19.7, 2], [36.5, 35.3, 6], [61.6, 24.3, 2], [305.6, 435.9, 4]], "BEB_cross_section_Å²": {"10 eV": 0.171, "12 eV": 0.53, "15 eV": 2.59, "20 eV": 6.42, "30 eV": 11.3, "50 eV": 15.2, "70 eV": 15.9, "100 eV": 15.3, "200 eV": 11.9, "500 eV": 6.88, "1000 eV": 4.14}, "its_peak": {"eV": 70, "Å²": 15.9}, "BEB_rate_coefficient_for_Maxwellian_electrons_m³_per_s": {"kT = 2 eV": {"value": 4.3e-16, "with_the_methods'_highest_and_lowest_ionisation_energies": [4.3e-16, 4.8e-16]}, "kT = 3 eV": {"value": 3.5e-15, "with_the_methods'_highest_and_lowest_ionisation_energies": [3.5e-15, 3.7e-15]}, "kT = 5 eV": {"value": 2.3e-14, "with_the_methods'_highest_and_lowest_ionisation_energies": [2.3e-14, 2.3e-14]}, "kT = 10 eV": {"value": 1.1e-13, "with_the_methods'_highest_and_lowest_ionisation_energies": [1.1e-13, 1.2e-13]}}, "on_G₀W₀'s_levels": {"G₀W₀_levels_[binding_eV,kinetic_eV,electrons,make-up]": [[9.1, 31.3, 2, "67% C 2p"], [11.4, 22.4, 6, "94% Cl 3p"], [11.6, 21.9, 2, "88% Cl 3p"], [11.8, 25.1, 2, "88% Cl 3p"], [12.4, 23.7, 2, "87% Cl 3p"], [13.1, 28.2, 2, "52% C 2p, 43% H 1s"], [13.8, 31.7, 2, "71% C 2p, 23% H 1s"], [15.5, 26.4, 2, "59% C 2p, 33% H 1s"], [16.1, 24.7, 2, "64% C 2p, 30% H 1s"], [20.4, 34.1, 2, "38% C 2s, 35% H 1s"], [23.5, 16.6, 2, "92% Cl 3s"], [24.2, 25.5, 4, "43% Cl 3s, 29% C 2s"], [33.1, 35.4, 6, "96% Y 4p"], [54.6, 24.5, 2, "97% Y 4s", "DFT's"], [279.8, 435.5, 4, "99% C 1s", "DFT's"]], "BEB_cross_section_Å²": {"10 eV": 0.158, "12 eV": 0.773, "15 eV": 3.38, "20 eV": 7.6, "30 eV": 13.0, "50 eV": 17.1, "70 eV": 17.7, "100 eV": 16.9, "200 eV": 13.1, "500 eV": 7.49, "1000 eV": 4.49}, "its_peak": {"eV": 68, "Å²": 17.7}, "BEB_rate_coefficient_for_Maxwellian_electrons_m³_per_s": {"kT = 2 eV": 5.3e-16, "kT = 3 eV": 4.3e-15, "kT = 5 eV": 2.7e-14, "kT = 10 eV": 1.3e-13}, "agreement": "Its first level, at 9.07 eV, is 1% above ωB97M-V's vertical ionisation energy. Its peak is 12% above that on Hartree–Fock's levels, and its rate at kT = 3 eV is 24% above theirs."}, "in_ωB97M-V": {"dipole_moment_D": 2.9, "mean_polarisability_Å³": 13.6}, "atoms_in_ωB97X-D3(BJ)_Å": "Y 0.000 0.000 0.000; C -0.175 -1.759 2.008; C -1.324 -1.563 1.014; H 0.225 -2.773 2.030; H 0.762 -1.147 1.798; H -0.421 -1.456 3.026; H -2.232 -1.230 1.517; H -1.535 -2.481 0.462; Cl -0.313 2.315 0.773; Cl 1.332 -0.803 -1.907", "run_times": ["ωB97X-D3(BJ) relaxations of a neutral species, with its vibrations, and its single points in four functionals and with spin–orbit coupling, and its ions at that structure, its Hartree–Fock orbitals and its dipole in small fields, in PySCF (10 atoms): 606 s on 8 vCPUs (Intel Xeon).", "ωB97X-D3(BJ) single points of a neutral and its cation, with the neutral's Hartree–Fock orbitals and G0W0 levels, in PySCF (10 atoms): 72 s on 4 vCPUs (Intel Xeon)."]}